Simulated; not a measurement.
{"formula": "CoCr2O4", "space_group": "Fd-3m", "property": "surface energy and band edges", "of": {"face": "(1 0 0)", "termination": "half a plane of Co, with 2 O at 0.95 Å beneath it as cut"}, "method": {"name": "r²SCAN+U (U = 2.3 eV on Co and 1 eV on Cr) on a slab", "program": "dft"}, "notes": ["The cut leaves half of one plane on each side, and a face that ends in a whole plane can have very different values.", "The cut breaks 11.5 Cr–O (1.99 Å) and 5.7 Co–O (1.98 Å) bonds per nm², for the two new faces together.", "In the slab, the orbitals that have a U started from the crystal's own filling. The free atoms were slightly shaken. The outer ions' other fillings weren't searched, and one may lie lower.", "The slab is bare and stoichiometric. A learned potential (PET-OMat) chose its cut and starting positions, from which r²SCAN+U relaxed it.", "The remaining notes are on the crystal's structure and ground state.", "In our tests on oxides, the gap in r²SCAN with a U missed measured ones by 0.5 eV on average, and was about as often too wide as too narrow.", "r²SCAN+U can choose the wrong magnetic order, or give one to a crystal that really has none."], "caution": "Some of these results are doubtful; see the notes after them.", "values": {"surface_energy_J_per_m2": null, "ionisation_energy_eV": null, "electron_affinity_eV": null}, "structure": {"origin_choice": 2, "cell": {"a": 8.351}, "sites": [["Co", "8a", 0.125, 0.125, 0.125], ["Cr", "16d", 0.5, 0.5, 0.5], ["O", "32e", 0.2619, 0.2619, 0.2619]], "relaxed_in": "r²SCAN+U (U = 2.3 eV on Co and 1 eV on Cr)", "starting_structure": "a measured one from the Crystallography Open Database", "slab": {"atoms": 84, "thickness_A": 12.5, "surface_cell": {"a": 8.35, "b": 8.35, "gamma": 90.0}}}, "ground_state": {"method": "r²SCAN+U", "program": "dft", "energy_above_hull_meV_per_atom": 0, "magnetic_order": "ferrimagnetic"}, "notes_on_the_results": {"notes": ["The slab, or the cell that it's set against, may not have kept the crystal's state of spins and orbitals, since the slab has under a quarter of that cell's gap. So its figures are unreliable, and none is given as a value."], "on_the_method": {"known_error": "None applies, since it gives no value."}}, "run_times": {"this_property": ["The learned potential PET-OMat, first guess at the structure, which DFT may not use (14 atoms): 7 s on 4 vCPUs (Intel Xeon).", "The learned potential PET-OMat, screening and relaxations of candidate slabs, 4 runs: from 63 s (at most 96 atoms, 1 face) to 2.6 min (at most 96 atoms, 6 faces) on 16 vCPUs, summing to 7.3 min.", "r²SCAN+U single point, 12 runs (spin-polarised): from 31 s (56 atoms, 6 k-points, cell with vacuum) to 15 min (70 atoms, 16 k-points, cell with vacuum) on 16 vCPUs (AMD EPYC), summing to 56 min.", "r²SCAN+U single point, 5 runs (spin-polarised): from 15 s (14 atoms, 108 k-points) to 33 s (28 atoms, 40 k-points) on 4 vCPUs (AMD EPYC), summing to 1.7 min.", "r²SCAN+U single point (70 atoms, 100 k-points, spin-polarised, cell with vacuum): 8.9 min on 32 vCPUs (AMD EPYC).", "r²SCAN+U relaxation in a fixed cell, 8 runs (spin-polarised): from 33 s (14 atoms, 108 k-points, 5 steps) to 21 min (84 atoms, 4 k-points, cell with vacuum, 10 steps) on 16 vCPUs (AMD EPYC), summing to 41 min.", "r²SCAN+U relaxation in a fixed cell, 2 runs (spin-polarised, cell with vacuum): 10 min (84 atoms, 25 k-points, 3 steps) and 19 min (140 atoms, 12 k-points, 7 steps) on 32 vCPUs (AMD EPYC).", "r²SCAN+U single point, out of memory (70 atoms, 100 k-points, spin-polarised, cell with vacuum): 23 s on 32 vCPUs (AMD EPYC).", "r²SCAN+U single point with band energies, 2 runs (spin-polarised, cell with vacuum): 7.2 min (84 atoms, 12 k-points, bands at 29 k-points) and 19 min (140 atoms, 15 k-points, bands at 22 k-points) on 16 vCPUs (AMD EPYC).", "r²SCAN+U single point with band energies (14 atoms, 4×4×4 k-mesh, bands at 1 k-point, spin-polarised): 7 s on 4 vCPUs (AMD EPYC).", "HSE06 single point with band energies (14 atoms, 4×4×4 k-mesh, bands at 2 k-points, spin-polarised): 37 s on 16 vCPUs (AMD EPYC).", "HSE06 single point, with its SCF unconverged (84 atoms, 6 k-points, spin-polarised, cell with vacuum): 20 min on 32 vCPUs (AMD EPYC).", "HSE06 single point, with its SCF unconverged (56 atoms, 6 k-points, spin-polarised, cell with vacuum): 15 min on 16 vCPUs (AMD EPYC).", "HSE06 single point, unfinished (84 atoms, 6 k-points, spin-polarised, cell with vacuum): 5.0 h on 32 vCPUs (AMD EPYC).", "HSE06 single point, unfinished (56 atoms, 6 k-points, spin-polarised, cell with vacuum): 10 h on 16 vCPUs (AMD EPYC).", "Together these used 391 vCPU-hours.", "These runs were for 5 cuts of its faces together."]}}